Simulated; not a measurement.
{"material": "amorphous Sb₃₄Te₃₉Se₂₇", "family": "infrared chalcogenide glasses", "design": {"base": "Sb", "second": "Se", "second_percent": 27, "third": "Te", "third_percent": 39, "fourth": null, "fourth_percent": 0}, "nominal_atomic_percent": {"Sb": 34.0, "Se": 27.0, "Te": 39.0}, "method": "A learned potential (a NEP) cooled 6 melts of about 100 atoms (starting temperature 1200 K) at 0.7 to 2.1 K/ps, under 0.3 GPa, and another, PET-MAD, annealed them. r²SCAN+rVV10 then relaxed each glass's atoms and volume at 0 K. The melts were cooled under a load, which was chosen to bring six trial glasses near their measured densities. So fast a quench leaves more disorder than a real glass has, and the composition may really crystallise or unmix. VASP then calculated the cells in r²SCAN+rVV10 at one k-point, without spin. A cell counts as relaxed if no force is over 0.15 eV/Å. A learned potential proposes how the ions follow a strain or a field, and directions in which it slides are pinned. That can leave one cell's modulus a fifth too high. The moduli are Voigt's averages, an upper bound. Neighbours are counted within 0.4 Å of the sum of their covalent radii but not across four-membered rings, and their means are over the atoms. The mean bond length averages each kind of bond's median. The formation energy is from the elements' crystals and molecules, whose runs had their own cutoff and k-meshes, with no correction. The electrons' responses are plain r²SCAN's. The spectrum is of independent electrons on a finer mesh, with the empty bands raised by HSE06's shift. Tauc's line is fitted where α is 100,000 to 400,000 per cm. The index is at 1550 nm, from that spectrum alone. The index leaves out the defects' absorption, below the Tauc gap or under 0.25 eV in r²SCAN. A nearly gapless cell's index can be a fifth from the others'.", "check_against_measurements": {"summary": "Against measurements on chalcogenide films and glasses, this method's mean error, and its root-mean-square error in a change, were: density 3% low and 4% (32 cases, and 1 with no value); Young's modulus 14% low and 20% (32 cases); index 7% high and 11% (18 cases); dielectric constant κ 4% high and 24% (8 cases, and 2 with no value); Tauc gap 22% low and 29% (27 cases). Over amorphous materials of all sorts, they were 1% high and 2% for 50 bond lengths, and 1% high and 13% for 53 coordination numbers. Between like materials the Tauc gap did no better than predicting no change. There were too few cases to judge dielectric constant κ. No formation energy or thermal conductivity was compared.", "properties": {"density": {"bar": "met", "least_change_taken_as_resolved": "10%"}, "Young's modulus": {"bar": "missed, with an error in a change of 20%, against a bar of 13% and 44% for predicting no change", "least_change_taken_as_resolved": "22%"}, "refractive index": {"bar": "missed, with an error in a change of 11%, against a bar of 3.5% and 22% for predicting no change", "least_change_taken_as_resolved": "13%"}, "mean bond length": {"bar": "missed, with an error in a change of 2.7% among films, against a bar of 2% and 22% for predicting no change", "least_change_taken_as_resolved": "4%"}, "mean coordination number": {"bar": "missed, with an error in a change of 13% (15% among films), against a bar of 10% and 69% for predicting no change", "least_change_taken_as_resolved": "17%"}}, "failed": {"Tauc gap, between like materials": "an error in a change of 29%, against a bar of 9% and 24% for predicting no change"}}, "remarks": ["Tauc's line is fitted to the cells' mean r²SCAN spectrum of independent electrons, raised by that much, where α is 100,000 to 400,000 cm⁻¹."], "density_g_per_cm3": {"mean": 5.593, "standard_error": 0.032, "cells": 6}, "youngs_modulus_gpa": {"mean": 20.481, "standard_error": 0.994, "cells": 6}, "refractive_index": {"mean": 4.306, "standard_error": 0.08, "cells": 4}, "tauc_gap_ev": {"mean": 0.853, "standard_error": 0.049, "cells": 4}, "mean_coordination": {"mean": 2.56, "standard_error": 0.013, "cells": 6}, "mean_bond_length_angstrom": {"mean": 2.78, "standard_error": 0.003, "cells": 6}, "formation_energy_ev_per_atom": {"mean": -0.07, "standard_error": 0.002, "cells": 6}, "reuss_lower_bound_on_youngs_modulus_gpa": 17.415, "neighbours": {"Sb": {"Sb": {"number": 0.039, "median_distance_angstrom": 2.963}, "Se": {"number": 1.637, "median_distance_angstrom": 2.647}, "Te": {"number": 1.632, "median_distance_angstrom": 2.91}}, "Se": {"Sb": {"number": 2.062, "median_distance_angstrom": 2.647}, "Te": {"number": 0.068, "median_distance_angstrom": 2.624}}, "Te": {"Sb": {"number": 1.423, "median_distance_angstrom": 2.91}, "Se": {"number": 0.047, "median_distance_angstrom": 2.624}, "Te": {"number": 0.735, "median_distance_angstrom": 2.803}}}, "spectrum": {"note": "Near and below the gap it includes the defect states that so fast a quench leaves.", "photon_energy_ev": [0.4, 0.9, 1.4, 1.9, 2.4, 2.9, 3.4, 3.9], "epsilon_2": [14.977, 3.324, 7.11, 13.987, 18.388, 19.01, 16.657, 13.636]}, "notes_on_the_results": {"remarks": ["3 of the 6 melts showed Bragg peaks at first, and ended amorphous only when cooled again, faster.", "Cell 1 gave no response to a field. Its gap in r²SCAN is under 0.25 eV, which is too narrow for a finite field.", "Cell 3 gave no response to a field. Its gap in r²SCAN is under 0.25 eV, which is too narrow for a finite field.", "Cell 4 gave no response to a field. Its gap in r²SCAN is under 0.25 eV, which is too narrow for a finite field.", "HSE06's highest filled and lowest empty levels at Γ, which may be a defect's, lie 0.22, 1.08, 0.35, 0.30 eV apart in the cells. It puts the six levels on each side of the gap 0.28 eV further apart, on average, than r²SCAN does.", "The cells' own indices are 4.447, 4.092, 4.262, 4.414, and those cells' mean density is 5.593 g/cm³."]}, "run_times": ["melt and quench on a learned NEP in LAMMPS, and an anneal on PET-MAD-S 1.6, 6 runs (100 atoms): 830 to 1,445 s each on 4 vCPUs (AMD EPYC, Intel Xeon).", "r²SCAN+rVV10 relaxation in VASP, 6 runs (100 atoms): 852 to 2,481 s each on 16 vCPUs (AMD EPYC, Intel Xeon).", "r²SCAN response to a field in VASP, with no result, 3 runs: 73 to 109 s each on 16 vCPUs (AMD EPYC, Intel Xeon).", "r²SCAN+rVV10 elastic constants in VASP, 6 runs (100 atoms): 946 to 1,851 s each on 16 vCPUs (AMD EPYC, Intel Xeon).", "HSE06 levels in VASP, 4 runs (100 atoms): 194 to 401 s each on 16 vCPUs (AMD EPYC, Intel Xeon).", "r²SCAN optical spectrum in VASP, 4 runs (100 atoms): 566 to 956 s each on 16 vCPUs (AMD EPYC).", "r²SCAN response to a field in VASP (100 atoms): 3,310 s on 16 vCPUs (AMD EPYC).", "r²SCAN+rVV10 force constants in VASP (100 atoms): 1,406 s on 16 vCPUs (AMD EPYC)."]}